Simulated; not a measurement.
{"series": "On MgCl₂(10-14), one Mg atom takes one H after another", "what_changes": "their number", "about": "These values are gathered from the members' own records, and the series may have further members that aren't given here. A pair of members is compared in the methods that have both. The methods disagree on it if two put it in opposite orders, each by more than any stated margin, and it's otherwise too close to tell if one is within that margin. Signs are counted likewise. A percentage is null where the mean size is within the margin. Agreement between methods doesn't show that they're right.", "quantities": [{"quantity": "the energy to take up the last ligand from its acid, in eV", "methods_and_checks": ["A model of a step in thermal atomic layer etching. Materials and reagents are varied systematically, so this pair needn't be a known or workable etch. Each value is the energy of its equation's right side less the left, so a large positive one is a very unfavourable step. What isn't in square brackets is a gas. Each gas is the one written molecule, though some would condense or form dimers, as those of Al and Ga do strongly. Plane-wave PAW DFT, with no zero-point terms. Learned potentials proposed the structures, r²SCAN+rVV10 converged them, and any other method is a single point on those. RPBE has no dispersion term, so can put a state that dispersion binds, as it does a large adsorbed molecule, far too high. This sort missed our check against the temperatures at which chlorosilanes and TiCl₄ begin to etch fluoride powders, which tests only an order. Over 17 cases, the energy of an atom's whole removal from one flat face in r²SCAN+rVV10 put 28 of 38 like pairs (74%) in the measured order, where the mark was 75% and chance gives 50%. Those cases rest on seven slabs, and no other ligand or sort of surface was tested. With two or more ligands on the atom, one search alone can miss a far lower form. "], "members": [{"member": "1", "note": "[surface] + H₂ → [Mg with 1 H] + HCl.", "r²SCAN+rVV10": 2.29, "HSE06-D3(BJ)": 2.22, "rev-vdW-DF2": 2.12, "RPBE": 1.82, "ωB97M-V": 2.21}, {"member": "2", "note": "[Mg with 1 H] + H₂ → [Mg with 2 H] + HCl. With 2 H, a form with a ligand on a neighbouring atom may lie lower. With 2 H, 1 H lies under the surface, and no way there was calculated. So that state's energy isn't that of binding on top.", "r²SCAN+rVV10": 2.28, "HSE06-D3(BJ)": 2.2, "rev-vdW-DF2": 2.14, "RPBE": 1.75, "ωB97M-V": 2.25}], "agreement": {"margin": 0.03, "all methods but RPBE": {"on_each_member's_sign": {"agree": 2, "disagree": 0}, "on_each_pair's_order": {"agree": 0, "disagree": 0, "too_close_to_tell": 1}}, "all methods": {"on_each_member's_sign": {"agree": 2, "disagree": 0}, "on_each_pair's_order": {"agree": 0, "disagree": 1}}, "HSE06-D3(BJ) against r²SCAN+rVV10": {"on_each_member's_sign": {"agree": 2, "disagree": 0}, "on_each_pair's_order": {"agree": 0, "disagree": 0, "too_close_to_tell": 1}, "mean_difference": -0.075, "mean_absolute_difference_as_percent_of_the_mean_size": 3.3, "mean_absolute_difference_in_changes_between_members_as_percent_of_their_mean_size": null}, "rev-vdW-DF2 against r²SCAN+rVV10": {"on_each_member's_sign": {"agree": 2, "disagree": 0}, "on_each_pair's_order": {"agree": 0, "disagree": 0, "too_close_to_tell": 1}, "mean_difference": -0.155, "mean_absolute_difference_as_percent_of_the_mean_size": 6.8, "mean_absolute_difference_in_changes_between_members_as_percent_of_their_mean_size": null}, "ωB97M-V against r²SCAN+rVV10": {"on_each_member's_sign": {"agree": 2, "disagree": 0}, "on_each_pair's_order": {"agree": 0, "disagree": 0, "too_close_to_tell": 1}, "mean_difference": -0.055, "mean_absolute_difference_as_percent_of_the_mean_size": 2.4, "mean_absolute_difference_in_changes_between_members_as_percent_of_their_mean_size": null}, "RPBE against r²SCAN+rVV10": {"on_each_member's_sign": {"agree": 2, "disagree": 0}, "on_each_pair's_order": {"agree": 0, "disagree": 0, "too_close_to_tell": 1}, "mean_difference": -0.5, "mean_absolute_difference_as_percent_of_the_mean_size": 21.9, "mean_absolute_difference_in_changes_between_members_as_percent_of_their_mean_size": null}}}, {"quantity": "the energy for the atom to leave with its ligands, in eV", "methods_and_checks": ["A model of a step in thermal atomic layer etching. Materials and reagents are varied systematically, so this pair needn't be a known or workable etch. Each value is the energy of its equation's right side less the left, so a large positive one is a very unfavourable step. What isn't in square brackets is a gas. Each gas is the one written molecule, though some would condense or form dimers, as those of Al and Ga do strongly. Plane-wave PAW DFT, with no zero-point terms. Learned potentials proposed the structures, r²SCAN+rVV10 converged them, and any other method is a single point on those. RPBE has no dispersion term, so can put a state that dispersion binds, as it does a large adsorbed molecule, far too high. This sort missed our check against the temperatures at which chlorosilanes and TiCl₄ begin to etch fluoride powders, which tests only an order. Over 17 cases, the energy of an atom's whole removal from one flat face in r²SCAN+rVV10 put 28 of 38 like pairs (74%) in the measured order, where the mark was 75% and chance gives 50%. Those cases rest on seven slabs, and no other ligand or sort of surface was tested. With two or more ligands on the atom, one search alone can miss a far lower form. "], "members": [{"member": "1", "note": "[Mg with 1 H] → [vacancy] + MgHCl.", "r²SCAN+rVV10": 2.98, "HSE06-D3(BJ)": 3.04, "rev-vdW-DF2": 2.69, "RPBE": 1.88, "ωB97M-V": 2.95}, {"member": "2", "note": "[Mg with 2 H] → [vacancy] + MgH₂. With 2 H, a form with a ligand on a neighbouring atom may lie lower. With 2 H, 1 H lies under the surface, and no way there was calculated. So that state's energy isn't that of binding on top.", "r²SCAN+rVV10": 2.72, "HSE06-D3(BJ)": 2.75, "rev-vdW-DF2": 2.44, "RPBE": 2.0, "ωB97M-V": 2.62}], "agreement": {"margin": 0.03, "all methods but RPBE": {"on_each_member's_sign": {"agree": 2, "disagree": 0}, "on_each_pair's_order": {"agree": 1, "disagree": 0}}, "all methods": {"on_each_member's_sign": {"agree": 2, "disagree": 0}, "on_each_pair's_order": {"agree": 0, "disagree": 1}}, "HSE06-D3(BJ) against r²SCAN+rVV10": {"on_each_member's_sign": {"agree": 2, "disagree": 0}, "on_each_pair's_order": {"agree": 1, "disagree": 0}, "mean_difference": 0.045, "mean_absolute_difference_as_percent_of_the_mean_size": 1.6, "mean_absolute_difference_in_changes_between_members_as_percent_of_their_mean_size": 11.5}, "rev-vdW-DF2 against r²SCAN+rVV10": {"on_each_member's_sign": {"agree": 2, "disagree": 0}, "on_each_pair's_order": {"agree": 1, "disagree": 0}, "mean_difference": -0.285, "mean_absolute_difference_as_percent_of_the_mean_size": 10.0, "mean_absolute_difference_in_changes_between_members_as_percent_of_their_mean_size": 3.8}, "ωB97M-V against r²SCAN+rVV10": {"on_each_member's_sign": {"agree": 2, "disagree": 0}, "on_each_pair's_order": {"agree": 1, "disagree": 0}, "mean_difference": -0.065, "mean_absolute_difference_as_percent_of_the_mean_size": 2.3, "mean_absolute_difference_in_changes_between_members_as_percent_of_their_mean_size": 26.9}, "RPBE against r²SCAN+rVV10": {"on_each_member's_sign": {"agree": 2, "disagree": 0}, "on_each_pair's_order": {"agree": 0, "disagree": 1}, "mean_difference": -0.91, "mean_absolute_difference_as_percent_of_the_mean_size": 31.9, "mean_absolute_difference_in_changes_between_members_as_percent_of_their_mean_size": 146.2}}}, {"quantity": "the energy of the whole removal from this site, in eV", "methods_and_checks": ["A model of a step in thermal atomic layer etching. Materials and reagents are varied systematically, so this pair needn't be a known or workable etch. Each value is the energy of its equation's right side less the left, so a large positive one is a very unfavourable step. What isn't in square brackets is a gas. Each gas is the one written molecule, though some would condense or form dimers, as those of Al and Ga do strongly. Plane-wave PAW DFT, with no zero-point terms. Learned potentials proposed the structures, r²SCAN+rVV10 converged them, and any other method is a single point on those. RPBE has no dispersion term, so can put a state that dispersion binds, as it does a large adsorbed molecule, far too high. This sort missed our check against the temperatures at which chlorosilanes and TiCl₄ begin to etch fluoride powders, which tests only an order. Over 17 cases, the energy of an atom's whole removal from one flat face in r²SCAN+rVV10 put 28 of 38 like pairs (74%) in the measured order, where the mark was 75% and chance gives 50%. Those cases rest on seven slabs, and no other ligand or sort of surface was tested. With two or more ligands on the atom, one search alone can miss a far lower form. "], "members": [{"member": "1", "note": "[surface] + H₂ → [vacancy] + MgHCl + HCl.", "r²SCAN+rVV10": 5.27, "HSE06-D3(BJ)": 5.26, "rev-vdW-DF2": 4.81, "RPBE": 3.7, "ωB97M-V": 5.16}, {"member": "2", "note": "[surface] + 2 H₂ → [vacancy] + MgH₂ + 2 HCl.", "r²SCAN+rVV10": 7.29, "HSE06-D3(BJ)": 7.16, "rev-vdW-DF2": 6.71, "RPBE": 5.57, "ωB97M-V": 7.08}], "agreement": {"margin": 0.03, "all methods but RPBE": {"on_each_member's_sign": {"agree": 2, "disagree": 0}, "on_each_pair's_order": {"agree": 1, "disagree": 0}}, "all methods": {"on_each_member's_sign": {"agree": 2, "disagree": 0}, "on_each_pair's_order": {"agree": 1, "disagree": 0}}, "HSE06-D3(BJ) against r²SCAN+rVV10": {"on_each_member's_sign": {"agree": 2, "disagree": 0}, "on_each_pair's_order": {"agree": 1, "disagree": 0}, "mean_difference": -0.07, "mean_absolute_difference_as_percent_of_the_mean_size": 1.1, "mean_absolute_difference_in_changes_between_members_as_percent_of_their_mean_size": 5.9}, "rev-vdW-DF2 against r²SCAN+rVV10": {"on_each_member's_sign": {"agree": 2, "disagree": 0}, "on_each_pair's_order": {"agree": 1, "disagree": 0}, "mean_difference": -0.52, "mean_absolute_difference_as_percent_of_the_mean_size": 8.3, "mean_absolute_difference_in_changes_between_members_as_percent_of_their_mean_size": 5.9}, "ωB97M-V against r²SCAN+rVV10": {"on_each_member's_sign": {"agree": 2, "disagree": 0}, "on_each_pair's_order": {"agree": 1, "disagree": 0}, "mean_difference": -0.16, "mean_absolute_difference_as_percent_of_the_mean_size": 2.5, "mean_absolute_difference_in_changes_between_members_as_percent_of_their_mean_size": 5.0}, "RPBE against r²SCAN+rVV10": {"on_each_member's_sign": {"agree": 2, "disagree": 0}, "on_each_pair's_order": {"agree": 1, "disagree": 0}, "mean_difference": -1.64, "mean_absolute_difference_as_percent_of_the_mean_size": 26.2, "mean_absolute_difference_in_changes_between_members_as_percent_of_their_mean_size": 7.4}}}, {"quantity": "the energy of the whole removal from the bulk crystal, in eV", "methods_and_checks": ["A model of a step in thermal atomic layer etching. Materials and reagents are varied systematically, so this pair needn't be a known or workable etch. Each value is the energy of its equation's right side less the left, so a large positive one is a very unfavourable step. What isn't in square brackets is a gas. Each gas is the one written molecule, though some would condense or form dimers, as those of Al and Ga do strongly. Plane-wave PAW DFT, with no zero-point terms. Learned potentials proposed the structures, r²SCAN+rVV10 converged them, and any other method is a single point on those. RPBE has no dispersion term, so can put a state that dispersion binds, as it does a large adsorbed molecule, far too high. This sort missed our check against the temperatures at which chlorosilanes and TiCl₄ begin to etch fluoride powders, which tests only an order. Over 17 cases, the energy of an atom's whole removal from one flat face in r²SCAN+rVV10 put 28 of 38 like pairs (74%) in the measured order, where the mark was 75% and chance gives 50%. Those cases rest on seven slabs, and no other ligand or sort of surface was tested. With two or more ligands on the atom, one search alone can miss a far lower form. "], "members": [{"member": "1", "note": "[Mg's share of the crystal] + H₂ → MgHCl + HCl.", "r²SCAN+rVV10": 4.59, "HSE06-D3(BJ)": 4.56, "rev-vdW-DF2": 4.16, "RPBE": 3.25, "ωB97M-V": 4.47}, {"member": "2", "note": "[Mg's share of the crystal] + 2 H₂ → MgH₂ + 2 HCl.", "r²SCAN+rVV10": 6.61, "HSE06-D3(BJ)": 6.47, "rev-vdW-DF2": 6.05, "RPBE": 5.11, "ωB97M-V": 6.39}], "agreement": {"margin": 0.03, "all methods but RPBE": {"on_each_member's_sign": {"agree": 2, "disagree": 0}, "on_each_pair's_order": {"agree": 1, "disagree": 0}}, "all methods": {"on_each_member's_sign": {"agree": 2, "disagree": 0}, "on_each_pair's_order": {"agree": 1, "disagree": 0}}, "HSE06-D3(BJ) against r²SCAN+rVV10": {"on_each_member's_sign": {"agree": 2, "disagree": 0}, "on_each_pair's_order": {"agree": 1, "disagree": 0}, "mean_difference": -0.085, "mean_absolute_difference_as_percent_of_the_mean_size": 1.5, "mean_absolute_difference_in_changes_between_members_as_percent_of_their_mean_size": 5.4}, "rev-vdW-DF2 against r²SCAN+rVV10": {"on_each_member's_sign": {"agree": 2, "disagree": 0}, "on_each_pair's_order": {"agree": 1, "disagree": 0}, "mean_difference": -0.495, "mean_absolute_difference_as_percent_of_the_mean_size": 8.8, "mean_absolute_difference_in_changes_between_members_as_percent_of_their_mean_size": 6.4}, "ωB97M-V against r²SCAN+rVV10": {"on_each_member's_sign": {"agree": 2, "disagree": 0}, "on_each_pair's_order": {"agree": 1, "disagree": 0}, "mean_difference": -0.17, "mean_absolute_difference_as_percent_of_the_mean_size": 3.0, "mean_absolute_difference_in_changes_between_members_as_percent_of_their_mean_size": 5.0}, "RPBE against r²SCAN+rVV10": {"on_each_member's_sign": {"agree": 2, "disagree": 0}, "on_each_pair's_order": {"agree": 1, "disagree": 0}, "mean_difference": -1.42, "mean_absolute_difference_as_percent_of_the_mean_size": 25.4, "mean_absolute_difference_in_changes_between_members_as_percent_of_their_mean_size": 7.9}}}]}